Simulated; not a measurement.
{"formula": "KTaV2O8", "space_group": "Pnma", "property": "effective masses", "method": {"name": "r²SCAN without spin–orbit coupling or phonons, as the bare bands' conductivity masses, averaged over each edge's carriers at 300 K", "program": "The DFT code and BoltzTraP2 26.3.1"}, "notes": ["A carrier's mass is the harmonic mean over directions.", "The distance to the next band is the least at one k-point, among the states within 0.1 eV of the edge.", "Coordinates of k are in the reciprocal axes of the conventional cell.", "The remaining notes are on the crystal's structure and ground state.", "In a chromate or an alkali metal's vanadate, the gap in r²SCAN can be too wide, as four were by 15 to 23% in our tests."], "caution": "Some of these results are doubtful; see the notes after them.", "values": {"electron_mass_mₑ": 3.3, "electron_masses_by_direction_mₑ": {"along b": 2.4, "along c": 3.0, "along a": 6.4}, "electron_density_of_states_mass_mₑ": 4.9, "effective_density_of_conduction_states_at_300_K_per_cm3": 2.7e+20, "conduction_bottom_at": "near k = (0, 0.27, 0)", "distance_to_the_next_conduction_band_eV": 0.0, "hole_mass_mₑ": 11, "hole_masses_by_direction_mₑ": {"along b": 8.0, "along c": 11, "along a": 16}, "hole_density_of_states_mass_mₑ": 16, "effective_density_of_valence_states_at_300_K_per_cm3": 1.6e+21, "valence_top_at": "near k = (0, 0.36, 0.42)", "distance_to_the_next_valence_band_eV": 0.0}, "structure": {"cell": {"a": 15.111, "b": 5.583, "c": 8.632}, "sites": [["K", "4c", 0.1249, 0.25, 0.0498], ["Ta", "4c", 0.3786, 0.25, 0.1763], ["V", "4c", 0.2122, 0.25, 0.4766], ["V", "4c", 0.4765, 0.25, 0.7867], ["O", "4c", 0.1306, 0.25, 0.3578], ["O", "4c", 0.3109, 0.25, 0.3697], ["O", "4c", 0.3936, 0.25, 0.6698], ["O", "4c", 0.4429, 0.25, 0.9782], ["O", "8d", 0.0432, 0.0014, 0.759], ["O", "8d", 0.2044, 0.5075, 0.5905]], "relaxed_in": "r²SCAN", "starting_structure": "a calculated one from the Materials Project"}, "ground_state": {"method": "r²SCAN", "program": "dft", "energy_above_hull_meV_per_atom": 0, "magnetic_order": "none"}, "notes_on_the_results": {"notes": ["HSE06 puts the valence top near k = (0, 0, 0.28), so the holes' masses may differ from these."], "on_the_method": {"known_error": "We have no test on bands as narrow as its electrons' and holes', whose masses depend strongly on the functional, and whose real carriers often hop as small polarons."}}, "run_times": {"this_property": ["r²SCAN single point with band energies, 6 runs (48 atoms, 12 k-points): from 25 s (bands at 24 k-points) to 2.9 min (bands at 320 k-points) on 16 vCPUs (Intel Xeon), summing to 12 min.", "r²SCAN single point with band energies (48 atoms, 12 k-points, bands at 2 k-points): 37 s on 4 vCPUs (Intel Xeon).", "BoltzTraP2, band interpolation and Boltzmann transport (48 atoms, 19 bands, 445 irreducible k-points): 13 s on 4 vCPUs (AMD EPYC).", "Together these used 3.2 vCPU-hours."]}}